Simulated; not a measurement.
{"material": "Sc on Cd₂SeTe(110)", "family": "semiconductors under one contact", "design": {"semiconductor": "Cd2SeTe", "face": "(110)", "contact": "Sc"}, "name": "Sc on Cd₂SeTe(110)", "semiconductor": "Cd2SeTe", "semiconductor_face": "(110)", "contact": "Sc", "contact_structure": "hcp", "contact_space_group": "P6_3/mmc", "spin": "none, so any magnetic order is left out", "terminating_element": null, "segregated_element": null, "method": "Periodic cells of alternating semiconductor and contact, each with two interfaces and its own orientation of the contact, which takes the strain. The learned potential PET-MAD chose each cell's endings and arrangement. Our DFT code then relaxed all but the semiconductor's middle in r²SCAN (PAW, 480 eV). A barrier joins r²SCAN's Fermi level to the bulk's HSE06 band edges through the electrostatic potential in that middle, with spin–orbit coupling in the valence edge. It and the interface energy are means of the cell's two interfaces. The interface energy is against the bulk semiconductor and the strained contact, whose strain energy is the learned potential's, at the chemical potentials given, which are in the middle of any range that is left free, and against the pure element for any added atoms. That with no reservoir has each cell at the potentials that favour it least, of those that the two crystals allow with the difference between the two mixed elements held as given. A relaxation has settled once its forces are under 0.12 eV/Å and the next step promises under 0.03 eV, or once they are under 0.35 eV/Å and two steps have gained under 0.03 eV.", "check_against_measurements": {"summary": "The calculated electron barriers were compared with 84 published values, for cleanly laid metals and a few silicides on 16 semiconductors, and their difference between two semiconductors under one contact was 0.42 eV off (root mean square), or 0.38 eV without two partly finished cases. Diamond, SiC, GaN and ZnO were then set aside, as their barriers had been 0.6 to 1.2 eV off in separate checks of changing the contact, and on the other eleven it was 0.30 eV off, against 0.58 eV for predicting none, with barriers that were 0.16 eV too low on average, and nearly 0.4 eV on ZnS, ZnTe and CdTe. The difference between two contacts on one III–V crystal was worse than predicting none, and so was that between two nitrides or other such compounds on Si or Ge. On Ge, counting a later comparison, six of the seven contacts that were calculated under 0.35 eV measure 0.49 to 0.60. The ordered alloys, InAs, GaSb, AlSb, AlP, BP, BAs, BeTe, CdSe, the polar faces of CdS, compound contacts on any of these but Si and Ge, hole barriers, interface energies and the effect of changing the face are unchecked.", "properties": {"electron barrier": {"bar": "missed, with an error in a change of 0.42 eV, against a bar of 0.40 and 1.50 for predicting no change, once two partly finished cases are counted", "least_change_taken_as_resolved": "0.45 eV"}}, "failed": {"a barrier's change between two contacts on one III–V crystal": "an error in a change of 0.22 eV, against a bar of 0.40 and 0.17 for predicting no change", "a barrier's change between two nitrides or other such compounds on Si or Ge": "an error in a change of 0.36 eV, against a bar of 0.40 and 0.26 for predicting no change"}}, "notes": ["every interface is clean and at 0 K; the search lets the outer 3 to 4 Å of each crystal mix, which for a reactive metal can take up most or all of the contact, as that may be only 11 Å thick", "the search is short and can miss the lowest arrangement, and the barriers have no image lowering or band bending", "the k-mesh is shifted to leave out the zone's centre, so states at a band's very edge aren't sampled; a negative barrier means that the Fermi level lies in the band, and its size is rough", "VASP supplied the band edges' small steps from the k-mesh to the true extrema, and the spin–orbit shift", "the two mixed elements' chemical potentials differ as the energies of formation of CdSe and CdTe do, or as nearly as the contact allows", "Cd₂SeTe is an ordered crystal, which stands for the alloy with equal parts", "a parent compound's calculated gap is 0.2 to 0.4 eV too narrow, so this crystal's is probably narrower than the real alloy's"], "caution": "Some of these results are doubtful; see the notes after them.", "electron_barrier_eV": -0.32, "hole_barrier_eV": 1.42, "hse06_band_gap_eV": 1.1, "interface_energy_J_per_m2": -1.63, "interface_energy_with_no_reservoir_J_per_m2": -1.38, "values_are": "means over the cells", "cells_without_a_result": 0, "barrier_standard_error_eV": 0.1, "barrier_standard_error_is": "from the 0.14 eV by which such a contact's cells usually scatter", "chemical_potentials_against_the_elements_eV": {"Cd": -0.55, "Se": -0.95, "Te": -0.55, "Sc": 0.0}, "cells": [{"contact_face": "(10-11)", "contact_strains_percent": [0.1, -4.0], "area_angstrom2": 113.9, "formula": "Cd39Sc64Se24Te22", "electron_barrier_eV": -0.36, "hole_barrier_eV": 1.46, "interface_energy_J_per_m2": -1.66, "rough_electron_barriers_at_the_semiconductors_upper_and_lower_faces_from_the_field_in_its_middle_eV": [-0.5, -0.22], "depth_of_the_deepest_atom_whose_bonding_differs_from_the_bulks_angstrom": 4.9, "k_mesh": [4, 2, 1], "largest_force_eV_per_angstrom": 0.054, "relaxation_settled": true, "thickest_mixed_layer_angstrom": 3.6, "contact_atoms": 64, "contact_atoms_over_3.6_angstrom_from_the_semiconductors": 24, "structure_from_the_learned_potential": {"lattice_angstrom": [[4.501, 6.324, 0.0], [-13.502, 6.324, 0.0], [1.375, -2.013, 36.515]], "species": ["Sc", "Sc", "Sc", "Sc", "Sc", "Sc", "Sc", "Sc", "Sc", "Sc", "Sc", "Sc", "Se", "Se", "Cd", "Se", "Se", "Cd", "Cd", "Sc", "Sc", "Sc", "Sc", "Sc", "Sc", "Sc", "Te", "Te", "Te", "Te", "Te", "Cd", "Cd", "Cd", "Se", "Cd", "Se", "Cd", "Se", "Cd", "Se", "Cd", "Cd", "Te", "Cd", "Te", "Cd", "Te", "Cd", "Te", "Se", "Cd", "Se", "Cd", "Se", "Cd", "Se", "Cd", "Cd", "Te", "Cd", "Te", "Cd", "Te", "Cd", "Te", "Se", "Cd", "Se", "Cd", "Se", "Cd", "Se", "Cd", "Cd", "Te", "Cd", "Te", "Cd", "Te", "Cd", "Te", "Se", "Cd", "Se", "Cd", "Se", "Cd", "Se", "Cd", "Sc", "Cd", "Cd", "Cd", "Te", "Te", "Te", "Te", "Cd", "Sc", "Sc", "Sc", "Sc", "Sc", "Sc", "Sc", "Sc", "Se", "Te", "Se", "Se", "Cd", "Se", "Sc", "Sc", "Sc", "Sc", "Sc", "Sc", "Sc", "Sc", "Sc", "Sc", "Sc", "Sc", "Sc", "Sc", "Sc", "Sc", "Sc", "Sc", "Sc", "Sc", "Sc", "Sc", "Sc", "Sc", "Sc", "Sc", "Sc", "Sc", "Sc", "Sc", "Sc", "Sc", "Sc", "Sc", "Sc", "Sc"], "cartesian_positions_angstrom": [[-5.265, 5.881, -14.944], [-4.512, 2.657, -14.749], [1.644, 2.634, -14.636], [-11.156, 5.854, -14.787], [-5.916, 9.072, -14.857], [0.715, 5.763, -14.452], [-2.386, 4.922, -14.459], [-2.966, 8.117, -14.538], [-1.487, 1.848, -14.198], [-8.19, 5.075, -14.448], [-9.542, 11.346, -14.168], [-8.879, 8.327, -14.375], [-1.41, 6.793, -12.734], [0.11, 3.374, -12.551], [-6.874, 7.066, -12.712], [-4.198, 9.554, -12.622], [2.347, 6.326, -12.324], [-4.612, 4.487, -12.374], [-10.043, 6.762, -12.156], [-6.676, 10.014, -11.777], [2.658, 3.647, -11.558], [-3.827, 7.302, -11.324], [0.348, 7.97, -11.176], [0.045, 1.09, -11.066], [-1.829, 4.518, -11.159], [-7.272, 4.761, -10.944], [-8.641, 11.086, -10.145], [-6.373, 7.512, -9.872], [-2.023, 8.753, -9.474], [-11.294, 8.226, -9.327], [-2.014, 2.245, -9.326], [-9.8, 5.583, -9.475], [0.025, 5.757, -9.135], [-3.868, 5.39, -9.15], [-9.05, 4.84, -6.848], [-6.832, 9.927, -6.383], [-4.5, 4.673, -6.679], [-6.84, 3.291, -6.73], [-9.026, 11.216, -6.772], [2.401, 3.278, -6.718], [0.1, 4.721, -6.659], [-2.167, 3.329, -6.634], [-9.002, 6.213, -4.5], [-6.751, 7.905, -4.5], [-4.501, 6.213, -4.5], [-2.25, 7.905, -4.5], [-9.002, 12.537, -4.5], [-11.252, 7.905, -4.5], [0.0, 6.213, -4.5], [-2.25, 1.58, -4.5], [-9.002, 4.744, -2.25], [-6.751, 9.598, -2.25], [-4.501, 4.744, -2.25], [-6.751, 3.273, -2.25], [-9.002, 11.068, -2.25], [2.25, 3.273, -2.25], [0.0, 4.744, -2.25], [-2.25, 3.273, -2.25], [-9.002, 6.213, 0.0], [-6.751, 7.905, 0.0], [-4.501, 6.213, 0.0], [-2.25, 7.905, 0.0], [-9.002, 12.537, 0.0], [-11.252, 7.905, 0.0], [0.0, 6.213, 0.0], [-2.25, 1.58, 0.0], [-9.002, 4.744, 2.25], [-6.751, 9.598, 2.25], [-4.501, 4.744, 2.25], [-6.751, 3.273, 2.25], [-9.002, 11.068, 2.25], [2.25, 3.273, 2.25], [0.0, 4.744, 2.25], [-2.25, 3.273, 2.25], [-9.002, 6.213, 4.5], [-6.751, 7.905, 4.5], [-4.501, 6.213, 4.5], [-2.25, 7.905, 4.5], [-9.002, 12.537, 4.5], [-11.252, 7.905, 4.5], [0.0, 6.213, 4.5], [-2.25, 1.58, 4.5], [-9.016, 4.716, 6.724], [-6.79, 9.556, 6.788], [-4.505, 4.742, 6.725], [-6.796, 3.242, 6.698], [-9.007, 11.053, 6.8], [2.324, 3.108, 6.824], [0.155, 4.738, 6.655], [-2.09, 3.354, 6.629], [-5.442, 5.358, 9.086], [3.411, 5.493, 9.204], [0.366, 5.757, 9.177], [-8.91, 5.698, 9.2], [-2.172, 2.15, 9.164], [-6.647, 7.986, 9.252], [-11.319, 8.271, 9.477], [-2.05, 9.046, 9.673], [-2.46, 5.344, 9.744], [-4.21, 7.566, 11.159], [-8.819, 7.873, 11.44], [-11.083, 5.567, 11.298], [-3.742, 3.133, 11.346], [1.722, 4.239, 11.508], [-0.449, 1.303, 11.492], [-7.749, 4.566, 11.719], [-1.125, 7.088, 11.694], [-5.229, 5.269, 12.025], [-9.038, 10.825, 12.402], [1.563, 6.907, 12.359], [-5.467, 9.649, 12.331], [-1.214, 4.216, 12.401], [-11.331, 7.87, 12.685], [-5.604, 3.29, 14.028], [-6.472, 6.64, 13.993], [-3.303, 5.64, 14.092], [-7.118, 9.739, 14.361], [0.518, 3.121, 14.338], [-12.392, 6.344, 14.531], [-0.211, 6.362, 14.366], [-9.38, 5.749, 14.248], [-2.537, 2.365, 14.432], [2.692, 5.569, 14.629], [-3.989, 8.772, 14.43], [-9.992, 8.888, 14.76], [-0.522, 1.351, 16.806], [-1.283, 4.507, 16.648], [-1.975, 7.711, 16.615], [-7.274, 4.583, 16.476], [-7.97, 7.702, 16.725], [-8.761, 10.861, 16.983], [1.015, 6.817, 17.099], [-4.267, 3.684, 16.899], [-4.979, 6.855, 16.835], [-5.709, 10.068, 17.051], [-10.94, 6.876, 17.183], [1.748, 3.668, 17.162], [-2.22, 2.583, 19.212], [-2.942, 5.766, 19.147], [-3.643, 8.944, 19.169], [-8.891, 5.776, 19.296], [-9.661, 8.928, 19.482], [3.056, 5.722, 19.469], [-0.668, 8.065, 19.575], [-5.929, 4.956, 19.458], [-6.648, 8.126, 19.585], [-7.39, 11.265, 19.787], [0.822, 1.713, 19.719], [0.066, 4.845, 19.602]]}, "structure_relaxed_in_r2scan": {"lattice_angstrom": [[4.501, 6.324, 0.0], [-13.502, 6.324, 0.0], [1.267, -2.004, 36.51]], "species": ["Sc", "Sc", "Sc", "Sc", "Sc", "Sc", "Sc", "Sc", "Sc", "Sc", "Sc", "Sc", "Se", "Se", "Cd", "Se", "Se", "Cd", "Cd", "Sc", "Sc", "Sc", "Sc", "Sc", "Sc", "Sc", "Te", "Te", "Te", "Te", "Te", "Cd", "Cd", "Cd", "Se", "Cd", "Se", "Cd", "Se", "Cd", "Se", "Cd", "Cd", "Te", "Cd", "Te", "Cd", "Te", "Cd", "Te", "Se", "Cd", "Se", "Cd", "Se", "Cd", "Se", "Cd", "Cd", "Te", "Cd", "Te", "Cd", "Te", "Cd", "Te", "Se", "Cd", "Se", "Cd", "Se", "Cd", "Se", "Cd", "Cd", "Te", "Cd", "Te", "Cd", "Te", "Cd", "Te", "Se", "Cd", "Se", "Cd", "Se", "Cd", "Se", "Cd", "Sc", "Cd", "Cd", "Cd", "Te", "Te", "Te", "Te", "Cd", "Sc", "Sc", "Sc", "Sc", "Sc", "Sc", "Sc", "Sc", "Se", "Te", "Se", "Se", "Cd", "Se", "Sc", "Sc", "Sc", "Sc", "Sc", "Sc", "Sc", "Sc", "Sc", "Sc", "Sc", "Sc", "Sc", "Sc", "Sc", "Sc", "Sc", "Sc", "Sc", "Sc", "Sc", "Sc", "Sc", "Sc", "Sc", "Sc", "Sc", "Sc", "Sc", "Sc", "Sc", "Sc", "Sc", "Sc", "Sc", "Sc"], "cartesian_positions_angstrom": [[-5.283, 5.878, -14.883], [-4.538, 2.613, -14.69], [1.701, 2.558, -14.503], [-11.19, 5.79, -14.822], [-5.89, 9.06, -14.845], [0.743, 5.687, -14.357], [-2.381, 4.888, -14.478], [-2.992, 8.071, -14.579], [-1.473, 1.808, -14.259], [-8.241, 5.102, -14.426], [-9.476, 11.293, -13.973], [-8.79, 8.282, -14.488], [-1.396, 6.803, -12.755], [0.004, 3.398, -12.602], [-6.881, 7.089, -12.669], [-4.104, 9.558, -12.624], [2.32, 6.437, -12.298], [-4.587, 4.444, -12.353], [-10.22, 6.96, -12.263], [-6.581, 10.02, -11.818], [2.37, 3.834, -11.413], [-3.854, 7.26, -11.376], [0.292, 8.002, -11.153], [0.044, 1.153, -11.1], [-1.899, 4.514, -11.188], [-7.14, 4.714, -10.944], [-8.662, 11.077, -10.368], [-6.336, 7.469, -9.834], [-2.043, 8.697, -9.423], [-11.301, 8.215, -9.303], [-2.047, 2.256, -9.312], [-9.727, 5.607, -9.537], [-0.02, 5.718, -9.126], [-3.78, 5.456, -9.097], [-9.046, 4.855, -6.823], [-6.827, 9.953, -6.39], [-4.5, 4.678, -6.644], [-6.847, 3.321, -6.729], [-9.019, 11.229, -6.775], [2.409, 3.286, -6.747], [0.099, 4.714, -6.639], [-2.174, 3.335, -6.65], [-9.002, 6.213, -4.5], [-6.751, 7.905, -4.5], [-4.501, 6.213, -4.5], [-2.25, 7.905, -4.5], [-9.002, 12.537, -4.5], [-11.252, 7.905, -4.5], [0.0, 6.213, -4.5], [-2.25, 1.58, -4.5], [-9.002, 4.744, -2.25], [-6.751, 9.598, -2.25], [-4.501, 4.744, -2.25], [-6.751, 3.273, -2.25], [-9.002, 11.068, -2.25], [2.25, 3.273, -2.25], [0.0, 4.744, -2.25], [-2.25, 3.273, -2.25], [-9.002, 6.213, 0.0], [-6.751, 7.905, 0.0], [-4.501, 6.213, 0.0], [-2.25, 7.905, 0.0], [-9.002, 12.537, 0.0], [-11.252, 7.905, 0.0], [0.0, 6.213, 0.0], [-2.25, 1.58, 0.0], [-9.002, 4.744, 2.25], [-6.751, 9.598, 2.25], [-4.501, 4.744, 2.25], [-6.751, 3.273, 2.25], [-9.002, 11.068, 2.25], [2.25, 3.273, 2.25], [0.0, 4.744, 2.25], [-2.25, 3.273, 2.25], [-9.002, 6.213, 4.5], [-6.751, 7.905, 4.5], [-4.501, 6.213, 4.5], [-2.25, 7.905, 4.5], [-9.002, 12.537, 4.5], [-11.252, 7.905, 4.5], [0.0, 6.213, 4.5], [-2.25, 1.58, 4.5], [-9.024, 4.715, 6.684], [-6.806, 9.586, 6.782], [-4.508, 4.78, 6.73], [-6.777, 3.244, 6.723], [-9.052, 11.038, 6.764], [2.254, 3.095, 6.849], [0.114, 4.768, 6.671], [-2.132, 3.377, 6.641], [-5.529, 5.403, 9.098], [3.226, 5.455, 9.104], [0.292, 5.755, 9.251], [-8.838, 5.722, 9.154], [-2.138, 2.2, 9.191], [-6.617, 8.078, 9.249], [-11.394, 8.162, 9.458], [-2.033, 8.986, 9.608], [-2.531, 5.358, 9.78], [-4.168, 7.568, 11.157], [-8.79, 7.842, 11.416], [-10.974, 5.552, 11.324], [-3.758, 3.09, 11.372], [1.79, 4.201, 11.523], [-0.41, 1.335, 11.516], [-7.655, 4.518, 11.636], [-1.116, 7.12, 11.732], [-5.18, 5.251, 12.055], [-8.962, 10.856, 12.314], [1.61, 6.882, 12.328], [-5.356, 9.707, 12.358], [-1.197, 4.219, 12.334], [-11.312, 7.884, 12.667], [-5.587, 3.306, 14.034], [-6.427, 6.648, 13.99], [-3.268, 5.599, 14.072], [-7.075, 9.759, 14.331], [0.511, 3.139, 14.303], [-12.293, 6.348, 14.574], [-0.177, 6.353, 14.359], [-9.322, 5.686, 14.149], [-2.529, 2.35, 14.408], [2.751, 5.595, 14.584], [-3.924, 8.733, 14.419], [-9.954, 8.918, 14.709], [-0.517, 1.346, 16.812], [-1.334, 4.507, 16.632], [-1.971, 7.72, 16.634], [-7.312, 4.575, 16.471], [-7.996, 7.696, 16.726], [-8.781, 10.849, 17.014], [1.026, 6.79, 17.087], [-4.311, 3.654, 16.895], [-4.997, 6.832, 16.825], [-5.741, 10.057, 17.024], [-10.907, 6.897, 17.217], [1.745, 3.652, 17.142], [-2.271, 2.584, 19.215], [-2.987, 5.749, 19.159], [-3.677, 8.915, 19.161], [-8.935, 5.744, 19.326], [-9.651, 8.933, 19.613], [3.002, 5.728, 19.482], [-0.676, 8.039, 19.577], [-5.953, 4.944, 19.422], [-6.672, 8.114, 19.535], [-7.423, 11.276, 19.784], [0.827, 1.712, 19.72], [0.033, 4.82, 19.597]]}}, {"contact_face": "(10-11)", "contact_strains_percent": [3.1, -6.8], "area_angstrom2": 113.9, "formula": "Cd42Sc57Se27Te21", "electron_barrier_eV": -0.28, "hole_barrier_eV": 1.38, "interface_energy_J_per_m2": -1.61, "depth_of_the_deepest_atom_whose_bonding_differs_from_the_bulks_angstrom": 4.4, "k_mesh": [4, 2, 1], "largest_force_eV_per_angstrom": 0.046, "relaxation_settled": true, "thickest_mixed_layer_angstrom": 3.9, "contact_atoms": 57, "contact_atoms_over_3.6_angstrom_from_the_semiconductors": 18, "structure_from_the_learned_potential": {"lattice_angstrom": [[0.0, 6.324, 0.0], [-18.003, 0.0, 0.0], [-7.323, -1.488, 35.884]], "species": ["Se", "Sc", "Sc", "Sc", "Sc", "Sc", "Sc", "Sc", "Sc", "Sc", "Sc", "Sc", "Se", "Se", "Se", "Se", "Sc", "Cd", "Cd", "Sc", "Sc", "Sc", "Sc", "Sc", "Se", "Sc", "Te", "Te", "Te", "Cd", "Cd", "Cd", "Te", "Cd", "Se", "Cd", "Se", "Cd", "Se", "Cd", "Se", "Cd", "Cd", "Te", "Cd", "Te", "Cd", "Te", "Cd", "Te", "Se", "Cd", "Se", "Cd", "Se", "Cd", "Se", "Cd", "Cd", "Te", "Cd", "Te", "Cd", "Te", "Cd", "Te", "Se", "Cd", "Se", "Cd", "Se", "Cd", "Se", "Cd", "Cd", "Te", "Cd", "Te", "Cd", "Te", "Cd", "Te", "Se", "Cd", "Se", "Cd", "Se", "Cd", "Se", "Cd", "Cd", "Te", "Cd", "Te", "Te", "Cd", "Sc", "Te", "Sc", "Sc", "Te", "Cd", "Cd", "Cd", "Se", "Cd", "Cd", "Se", "Se", "Se", "Se", "Sc", "Sc", "Sc", "Sc", "Sc", "Sc", "Sc", "Sc", "Sc", "Sc", "Sc", "Sc", "Sc", "Sc", "Sc", "Sc", "Sc", "Sc", "Sc", "Sc", "Sc", "Sc", "Sc", "Sc", "Sc", "Sc", "Sc", "Sc", "Sc", "Sc", "Sc", "Sc", "Sc", "Sc", "Sc", "Sc"], "cartesian_positions_angstrom": [[-5.852, 4.002, -14.874], [-9.816, 5.899, -14.547], [-12.82, 4.973, -14.379], [-16.039, 3.85, -14.2], [-1.09, 2.9, -14.187], [-6.805, 0.229, -14.477], [-4.297, 1.879, -14.135], [-0.153, 6.007, -14.025], [-15.26, 0.707, -13.905], [-8.547, 2.957, -14.226], [-11.517, 1.976, -13.97], [-3.568, 5.031, -13.625], [-13.85, 2.843, -13.062], [-2.148, 0.856, -12.778], [-11.639, 6.133, -12.31], [-8.027, 5.39, -12.43], [-6.191, 3.512, -12.109], [-0.483, 4.338, -11.616], [-15.747, 5.472, -11.376], [-10.088, 4.12, -11.387], [-9.482, 1.084, -11.386], [-5.946, 0.549, -11.345], [-17.867, 1.385, -11.206], [-3.194, 2.584, -11.106], [-4.295, 4.897, -10.931], [-13.52, 1.268, -10.924], [-7.552, 2.508, -9.781], [-15.744, 2.55, -9.628], [-11.456, 2.488, -9.454], [-13.757, 5.168, -9.288], [-17.863, 5.56, -9.098], [-9.434, 5.72, -8.943], [-1.655, 1.667, -8.897], [-4.522, 0.635, -8.708], [-13.524, 4.657, -6.652], [-15.742, 3.127, -6.797], [-8.952, 4.627, -6.583], [-11.257, 3.277, -6.67], [-4.511, 4.825, -6.835], [-6.66, 3.185, -6.86], [0.066, 4.673, -6.639], [-2.277, 3.396, -6.649], [-13.502, 6.213, -4.5], [-15.753, 1.58, -4.5], [-9.002, 6.213, -4.5], [-11.252, 1.58, -4.5], [-4.501, 6.213, -4.5], [-6.751, 1.58, -4.5], [0.0, 6.213, -4.5], [-2.25, 1.58, -4.5], [-13.502, 4.744, -2.25], [-15.753, 3.273, -2.25], [-9.002, 4.744, -2.25], [-11.252, 3.273, -2.25], [-4.501, 4.744, -2.25], [-6.751, 3.273, -2.25], [0.0, 4.744, -2.25], [-2.25, 3.273, -2.25], [-13.502, 6.213, 0.0], [-15.753, 1.58, 0.0], [-9.002, 6.213, 0.0], [-11.252, 1.58, 0.0], [-4.501, 6.213, 0.0], [-6.751, 1.58, 0.0], [0.0, 6.213, 0.0], [-2.25, 1.58, 0.0], [-13.502, 4.744, 2.25], [-15.753, 3.273, 2.25], [-9.002, 4.744, 2.25], [-11.252, 3.273, 2.25], [-4.501, 4.744, 2.25], [-6.751, 3.273, 2.25], [0.0, 4.744, 2.25], [-2.25, 3.273, 2.25], [-13.502, 6.213, 4.5], [-15.753, 1.58, 4.5], [-9.002, 6.213, 4.5], [-11.252, 1.58, 4.5], [-4.501, 6.213, 4.5], [-6.751, 1.58, 4.5], [0.0, 6.213, 4.5], [-2.25, 1.58, 4.5], [-13.49, 5.038, 6.865], [-15.481, 3.403, 6.59], [-9.0, 4.55, 6.581], [-11.477, 3.41, 6.614], [-4.575, 4.821, 6.826], [-6.677, 3.159, 6.788], [0.024, 4.691, 6.984], [-2.433, 3.292, 6.71], [-8.846, -0.173, 8.553], [-6.767, 1.644, 9.167], [-17.524, 6.3, 9.19], [-11.182, 1.537, 8.804], [-2.268, 1.542, 8.925], [-4.697, 5.608, 9.467], [-18.185, 3.364, 9.438], [-15.583, 2.111, 9.177], [-13.196, 1.29, 10.786], [-9.21, 2.052, 10.832], [-8.813, 4.824, 11.246], [-3.953, 2.301, 11.532], [-15.944, 4.632, 11.409], [-3.228, -0.632, 11.944], [-1.002, 3.2, 12.021], [-18.32, 0.005, 11.876], [-5.906, 4.496, 12.05], [-12.669, -1.044, 11.738], [-7.522, 1.405, 12.743], [-11.446, 2.234, 12.556], [-14.965, 1.425, 12.886], [-10.649, 4.601, 13.649], [-13.794, 3.707, 13.586], [-2.033, 1.527, 13.915], [-7.83, -0.719, 14.196], [-5.036, 0.631, 14.036], [-17.025, 2.74, 13.715], [-1.266, 4.83, 14.301], [-7.043, 2.82, 14.84], [-12.853, 0.421, 14.117], [-4.229, 3.848, 14.462], [-16.184, -0.535, 14.229], [-9.783, 1.582, 14.501], [-3.012, -0.236, 16.555], [-18.013, 0.803, 16.342], [-5.984, 5.092, 16.713], [-9.068, 3.933, 16.661], [-11.99, 2.831, 16.364], [-14.96, 1.77, 16.117], [-2.238, 2.964, 16.833], [-17.245, 3.981, 16.639], [-5.177, 1.932, 17.027], [-8.212, 0.853, 17.121], [-11.148, -0.24, 16.648], [-14.182, 4.993, 16.525], [-4.142, 4.202, 19.204], [-1.08, 5.262, 18.995], [-7.181, 3.183, 19.146], [-10.239, 2.094, 19.175], [-13.2, 0.9, 18.786], [-16.076, -0.116, 18.814], [-3.279, 1.101, 19.609], [-0.241, 2.169, 19.316], [-6.384, 0.127, 19.594], [-9.504, 5.374, 19.601], [-12.293, 4.329, 19.098], [-15.299, 3.161, 19.007]]}, "structure_relaxed_in_r2scan": {"lattice_angstrom": [[0.0, 6.324, 0.0], [-18.003, 0.0, 0.0], [-7.093, -1.519, 35.954]], "species": ["Se", "Sc", "Sc", "Sc", "Sc", "Sc", "Sc", "Sc", "Sc", "Sc", "Sc", "Sc", "Se", "Se", "Se", "Se", "Sc", "Cd", "Cd", "Sc", "Sc", "Sc", "Sc", "Sc", "Se", "Sc", "Te", "Te", "Te", "Cd", "Cd", "Cd", "Te", "Cd", "Se", "Cd", "Se", "Cd", "Se", "Cd", "Se", "Cd", "Cd", "Te", "Cd", "Te", "Cd", "Te", "Cd", "Te", "Se", "Cd", "Se", "Cd", "Se", "Cd", "Se", "Cd", "Cd", "Te", "Cd", "Te", "Cd", "Te", "Cd", "Te", "Se", "Cd", "Se", "Cd", "Se", "Cd", "Se", "Cd", "Cd", "Te", "Cd", "Te", "Cd", "Te", "Cd", "Te", "Se", "Cd", "Se", "Cd", "Se", "Cd", "Se", "Cd", "Cd", "Te", "Cd", "Te", "Te", "Cd", "Sc", "Te", "Sc", "Sc", "Te", "Cd", "Cd", "Cd", "Se", "Cd", "Cd", "Se", "Se", "Se", "Se", "Sc", "Sc", "Sc", "Sc", "Sc", "Sc", "Sc", "Sc", "Sc", "Sc", "Sc", "Sc", "Sc", "Sc", "Sc", "Sc", "Sc", "Sc", "Sc", "Sc", "Sc", "Sc", "Sc", "Sc", "Sc", "Sc", "Sc", "Sc", "Sc", "Sc", "Sc", "Sc", "Sc", "Sc", "Sc", "Sc"], "cartesian_positions_angstrom": [[-5.817, 3.903, -14.884], [-9.943, 5.682, -14.59], [-13.014, 5.036, -14.294], [-16.197, 3.866, -14.128], [-1.196, 2.763, -14.108], [-6.857, 0.164, -14.466], [-4.262, 1.767, -13.982], [-0.602, 5.916, -14.218], [-15.592, 0.655, -13.871], [-8.432, 2.96, -14.15], [-11.397, 2.054, -14.046], [-3.683, 5.003, -13.483], [-13.921, 2.702, -13.3], [-2.174, 0.79, -12.471], [-11.6, 6.192, -12.368], [-8.089, 5.299, -12.435], [-6.14, 3.523, -12.054], [-0.307, 4.308, -11.704], [-15.515, 5.42, -11.3], [-10.202, 4.1, -11.404], [-9.428, 1.083, -11.425], [-5.896, 0.551, -11.37], [-17.793, 1.236, -11.218], [-3.082, 2.65, -10.953], [-4.345, 4.865, -10.728], [-13.474, 1.339, -11.074], [-7.529, 2.422, -9.727], [-15.696, 2.613, -9.71], [-11.446, 2.409, -9.423], [-13.562, 5.476, -9.13], [-17.829, 5.421, -9.107], [-9.52, 5.72, -8.973], [-1.541, 1.595, -8.769], [-4.404, 0.684, -8.707], [-13.488, 4.627, -6.604], [-15.704, 3.108, -6.86], [-8.925, 4.669, -6.603], [-11.194, 3.279, -6.698], [-4.498, 4.868, -6.824], [-6.644, 3.192, -6.909], [0.101, 4.646, -6.596], [-2.272, 3.421, -6.676], [-13.502, 6.213, -4.5], [-15.753, 1.58, -4.5], [-9.002, 6.213, -4.5], [-11.252, 1.58, -4.5], [-4.501, 6.213, -4.5], [-6.751, 1.58, -4.5], [0.0, 6.213, -4.5], [-2.25, 1.58, -4.5], [-13.502, 4.744, -2.25], [-15.753, 3.273, -2.25], [-9.002, 4.744, -2.25], [-11.252, 3.273, -2.25], [-4.501, 4.744, -2.25], [-6.751, 3.273, -2.25], [0.0, 4.744, -2.25], [-2.25, 3.273, -2.25], [-13.502, 6.213, 0.0], [-15.753, 1.58, 0.0], [-9.002, 6.213, 0.0], [-11.252, 1.58, 0.0], [-4.501, 6.213, 0.0], [-6.751, 1.58, 0.0], [0.0, 6.213, 0.0], [-2.25, 1.58, 0.0], [-13.502, 4.744, 2.25], [-15.753, 3.273, 2.25], [-9.002, 4.744, 2.25], [-11.252, 3.273, 2.25], [-4.501, 4.744, 2.25], [-6.751, 3.273, 2.25], [0.0, 4.744, 2.25], [-2.25, 3.273, 2.25], [-13.502, 6.213, 4.5], [-15.753, 1.58, 4.5], [-9.002, 6.213, 4.5], [-11.252, 1.58, 4.5], [-4.501, 6.213, 4.5], [-6.751, 1.58, 4.5], [0.0, 6.213, 4.5], [-2.25, 1.58, 4.5], [-13.498, 5.014, 6.837], [-15.529, 3.422, 6.602], [-8.985, 4.554, 6.549], [-11.45, 3.424, 6.636], [-4.576, 4.857, 6.813], [-6.655, 3.175, 6.809], [0.024, 4.734, 6.924], [-2.413, 3.351, 6.694], [-8.846, -0.141, 8.521], [-6.779, 1.675, 9.184], [-17.688, 6.37, 9.216], [-11.176, 1.545, 8.777], [-2.291, 1.659, 8.928], [-4.713, 5.71, 9.48], [-18.19, 3.455, 9.427], [-15.64, 2.115, 9.148], [-13.227, 1.294, 10.726], [-9.227, 2.007, 10.942], [-8.778, 4.824, 11.162], [-3.903, 2.361, 11.68], [-15.963, 4.607, 11.469], [-3.277, -0.612, 12.008], [-0.865, 3.09, 12.015], [-18.404, -0.101, 11.934], [-5.958, 4.53, 12.171], [-12.807, -1.058, 11.641], [-7.509, 1.405, 12.798], [-11.51, 2.219, 12.476], [-15.035, 1.484, 12.767], [-10.72, 4.669, 13.343], [-13.761, 3.696, 13.671], [-1.995, 1.508, 13.975], [-7.985, -0.72, 14.274], [-5.084, 0.607, 14.168], [-16.989, 2.823, 13.858], [-1.326, 4.787, 14.37], [-7.077, 2.812, 14.943], [-12.922, 0.47, 14.079], [-4.265, 3.833, 14.587], [-16.224, -0.469, 14.248], [-9.835, 1.708, 14.436], [-2.999, -0.298, 16.665], [-17.96, 0.733, 16.437], [-6.065, 5.08, 16.832], [-9.098, 3.877, 16.778], [-12.008, 2.68, 16.416], [-14.929, 1.71, 16.173], [-2.206, 2.888, 16.826], [-17.214, 3.941, 16.751], [-5.159, 1.846, 17.075], [-8.284, 0.832, 17.115], [-11.118, -0.422, 16.352], [-14.156, 4.966, 16.546], [-4.122, 4.115, 19.238], [-1.049, 5.189, 19.057], [-7.12, 3.091, 19.138], [-10.11, 2.179, 19.519], [-12.972, 0.715, 18.835], [-16.029, -0.186, 19.019], [-3.242, 1.046, 19.786], [-0.211, 2.134, 19.288], [-6.358, 0.127, 19.669], [-9.47, 5.461, 19.496], [-12.167, 4.206, 19.026], [-15.139, 3.0, 19.034]]}}], "notes_on_the_results": {"notes": ["in cells 1 and 2 the two interfaces together are rich in the semiconductor's anions, as the search could choose among a face's endings and add atoms; a real contact with fewer to draw on could have another barrier", "at electron barriers under 0.14 eV the Fermi level is inside r²SCAN's own conduction band, whose electrons may hold the barrier up", "in all of its cells the two crystals have mixed, so the interface isn't abrupt: the barrier there is that of the mixed layer found, and not of the contact's own crystal and face, and the interface energy includes the heat of that reaction, as far as this thin cell and short search let it go", "the search could add or remove atoms at the chemical potentials given, as if from a reservoir, and the interface energy includes what that gained; had the two crystals been their only source, with pure elements left over or the alloy's proportions shifted, the same cells would give −1.38 J/m², or less if those elements reacted in turn"]}, "run_times": ["structure search with the learned potential PET-MAD, 3 runs (147 to 167 atoms): 698 to 919 s each on 16 vCPUs (AMD EPYC).", "r²SCAN relaxation in our DFT code, 2 runs (147 to 149 atoms): 422 to 608 s each on 16 vCPUs (AMD EPYC).", "r²SCAN single point in our DFT code (149 atoms): 473 s on 60 vCPUs (Intel Xeon).", "r²SCAN single point in our DFT code (147 atoms): 170 s on 60 vCPUs (Intel Xeon)."]}